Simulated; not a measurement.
{"formula": "RbPu(CO3)2", "space_group": "C2/c", "property": "relaxed structure and formation energy", "method": {"name": "r²SCAN+U (U = 1 eV on Pu)", "program": "dft", "known_error": "On 18 oxides and halides of Np and Pu in our tests, each left out of the fit of its elements' energies, it missed measured formation enthalpies by 0.04 eV per atom on average, but, partly against estimated enthalpies, it put some halides 0.05 to 0.27 too low."}, "notes": ["A learned potential took the relaxation's first steps, and DFT finished it. No distortion of lower symmetry was looked for, except any that an order of spins or orbitals brings, so the crystal may be unstable against one.", "The values with spin–orbit coupling rest on a further run, with no atom moved and the spins started along c. All the others leave it out.", "The hull is built from a list of measured and predicted phases of these elements, in the same method. Most of those were relaxed by a learned potential and then loosely by DFT, which in a few left the potential's cell as it was.", "The energies of the metals with a U, and of O₂, F₂ and Cl₂, each have a shift that is fitted to measured formation enthalpies.", "The density takes Pu's mass number as 244.", "A label such as O1 counts that element's sites, in the structure's order.", "The formation energy is relative to bcc Rb, Pu's fitted energy, graphite and O₂'s fitted energy.", "Our list of phases has no other structure of this formula, so none was compared.", "The moments on plutonium are the spins alone, without the orbital moment, which opposes the spin and is usually as large or larger. The real moments on plutonium, and their order, may be quite different, or they may vanish. With five 5f electrons plutonium's real moment is about 1 μB at most, and with six it is zero, so a larger spin here doesn't mean a larger real moment.", "Plutonium has no stable isotope, so this crystal is radioactive.", "Its gap is called direct or indirect in the zone of the magnetic cell, which is twice as large as the crystal's primitive cell and folds its bands.", "The formation energy isn't corrected for spin–orbit coupling.", "In our tests on NpO₂ and PuO₂, the gap in r²SCAN+U was 0.9 to 1.4 eV too narrow (against the measured gaps in McCleskey et al., J. Appl. Phys. 113, 013515, 2013).", "With spin–orbit coupling a gap in r²SCAN+U is usually too narrow, so it needn't be nearer the real one than the gap without.", "r²SCAN+U can choose the wrong magnetic order, or give one to a crystal that really has none."], "caution": "Some of these results are doubtful; see the notes after them.", "values": {"formation_energy_eV_per_atom": -2.301, "energy_above_hull_meV_per_atom": 0, "band_gap_eV": 1.79, "gap_is_direct": true, "least_direct_gap_eV": 1.79, "density_g_per_cm3": 5.14, "volume_Å3_per_atom": 14.54, "magnetic_order": "antiferromagnetic", "kind_of_order_is_decided_in_this_method": true, "net_moment_μB_per_formula_unit": 0.0, "band_gap_with_spin_orbit_eV": 1.67, "dimensions_of_bonding": 3, "is_polar": false, "nearest_neighbours_Å": {"C–O": 1.27, "Pu–O": 2.38, "Rb–O": 2.93}, "neighbours": {"Rb": "10 O at 2.93 to 3.33 Å [2 more O at 3.66 Å]", "Pu": "8 O at 2.38 to 2.64 Å", "C": "3 O (1 at 1.27, 1 at 1.28 and 1 at 1.30 Å)", "O1": "1 C at 1.30 Å, 2 Pu at 2.41 and 2.64 Å and 1 Rb at 2.97 Å", "O2": "1 C at 1.27 Å, 1 Pu at 2.38 Å and 2 Rb at 3.26 and 3.33 Å", "O3": "1 C at 1.28 Å, 1 Pu at 2.46 Å and 2 Rb at 2.93 and 2.94 Å"}, "shortest_distances_of_other_pairs_Å": {"Rb–C": 3.26}, "lowest_mixture_of_other_formulas": [{"formula": "Rb2C2O5", "space_group": "P2_1", "share_of_atoms": 0.45, "formation_energy_eV_per_atom": -1.837, "structure_is_from": "our own calculations"}, {"formula": "PuO2", "space_group": "Fm-3m", "share_of_atoms": 0.3, "formation_energy_eV_per_atom": -3.613, "structure_is_from": "the Materials Project"}, {"formula": "CO2", "space_group": "Pa-3", "share_of_atoms": 0.225, "formation_energy_eV_per_atom": -1.463, "structure_is_from": "the Materials Project"}, {"formula": "C", "share_of_atoms": 0.025}], "energy_above_that_mixture_meV_per_atom": -61}, "structure": {"cell": {"a": 8.889, "b": 9.793, "c": 7.156, "beta": 111.04}, "sites": [["Rb", "4e", 0, 0.1184, 0.25], ["Pu", "4e", 0, 0.6063, 0.25], ["C", "8f", 0.2264, 0.3818, 0.2547], ["O", "8f", 0.0867, 0.3823, 0.1094], ["O", "8f", 0.1752, 0.2162, 0.7241], ["O", "8f", 0.2419, 0.0175, 0.6226]], "relaxed_in": "r²SCAN+U (U = 1 eV on Pu)", "before_relaxation": {"source": "a calculated one from the Alexandria database", "space_group": "C2/c", "cell": {"a": 8.874, "b": 9.89, "c": 7.303, "beta": 110.92}, "sites": [["Rb", "4e", 0, 0.1182, 0.25], ["Pu", "4e", 0, 0.6015, 0.25], ["C", "8f", 0.2268, 0.3779, 0.2487], ["O", "8f", 0.0857, 0.3835, 0.1044], ["O", "8f", 0.1776, 0.2225, 0.7342], ["O", "8f", 0.2391, 0.0237, 0.6262]]}}, "notes_on_the_results": {"notes": ["Through its 8 O, Pu shares edges with 2 Pu and 2 C, and corners with 4 C. Through its 3 O, C shares an edge with 1 Pu, and corners with 2 Pu. That count leaves out Rb.", "The relaxed crystal is itself among the listed phases, one from Alexandria.", "Occupations of the f shells' natural orbitals, out of 1 for each spin, with U = 1 eV on Pu: Pu, majority 0.99 × 5, 0.06 × 2 and minority 0.04 × 2, 0.02 × 2, 0.01 × 3. These 5f orbitals are found without spin–orbit coupling, which would mix them, so the real states are combinations of them.", "The electrons with a U may settle in several states, and this is the lowest that a search found in this cell.", "Its band edges weren't searched for again with spin–orbit coupling, so its gap with that may be too wide."]}, "run_times": {"relaxation_and_ground_state": ["The learned potential PET-OMat, first guess at the structure, which DFT may not use (20 atoms): 8 s on 4 vCPUs (AMD EPYC).", "r²SCAN+U single point, 4 runs (20 atoms, 36 k-points, spin-polarised): from 39 s (light settings) to 82 s on 4 vCPUs (Intel Xeon), summing to 4.4 min.", "r²SCAN+U single point, 16 runs (spin-polarised): from 9 s (20 atoms, 48 k-points, light settings) to 92 s (40 atoms, 72 k-points) on 16 vCPUs, summing to 9.5 min.", "r²SCAN+U search for the lowest filling of the orbitals, 2 runs (spin-polarised, light settings): 29 s (40 atoms, 6 k-points) and 2.5 min (20 atoms, 12 k-points) on 4 vCPUs (Intel Xeon).", "r²SCAN+U relaxation (20 atoms, 36 k-points, spin-polarised, 10 steps): 93 s on 16 vCPUs (Intel Xeon).", "r²SCAN+U single point with band energies, 3 runs (40 atoms, spin-polarised): from 29 s (12 k-points, bands at 13 k-points) to 2.4 min (72 k-points, bands at 70 k-points) on 16 vCPUs, summing to 4.9 min.", "r²SCAN+U+SOC single point with band energies (40 atoms, 12 k-points, bands at 13 k-points): 7.8 min on 16 vCPUs (Intel Xeon).", "Together these used 6.8 vCPU-hours."]}}